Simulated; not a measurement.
{"formula": "Li3CoMn2O6", "space_group": "C2", "property": "magnetic ground state among collinear orders", "method": {"name": "r²SCAN+U (U = 2.3 eV on Co and 1.7 eV on Mn)", "program": "dft", "known_error": "On oxides and halides with a U in our tests, it told rightly whether a magnet has a net moment or is an antiferromagnet in 158 of 184, missed measured ordered moments by 0.3 μB on average, and gave an order to 10 of 11 that really have none. Its competing phases and elements may have used any of our builds. Put on one zero, their energies agreed within 0.13 meV per atom in nine of ten, but about one magnetic run in fifty ended in another state."}, "notes": ["The moments are spins alone, and a site's is that within a sphere whose radius is about 0.4 of its atom's shortest bond.", "A label such as Mn1 counts that element's sites, in the structure's order.", "In our tests on oxides, the gap in r²SCAN with a U missed measured ones by 0.5 eV on average, and was about as often too wide as too narrow."], "caution": "Some of these results are doubtful; see the notes after them.", "structure": {"cell": {"a": 5.184, "b": 8.634, "c": 5.141, "beta": 111.93}, "sites": [["Li", "2a", 0, 0, 0], ["Li", "2a", 0, 0.3307, 0], ["Li", "2a", 0, 0.6684, 0], ["Co", "2b", 0, 0.4992, 0.5], ["Mn", "2b", 0, 0.1708, 0.5], ["Mn", "2b", 0, 0.8381, 0.5], ["O", "4c", 0.2213, 0.005, 0.7291], ["O", "4c", 0.2327, 0.3215, 0.7418], ["O", "4c", 0.2407, 0.1767, 0.2881]], "relaxed_in": "r²SCAN+U (U = 2.3 eV on Co and 1.7 eV on Mn)", "starting_structure": "a calculated one from the Materials Project"}, "values": {"magnetic_order": "antiferromagnetic", "kind_of_order_is_decided_in_this_method": true, "net_moment_μB_per_formula_unit": 0.0, "site_moments_μB": {"Co": [2.58, -2.58], "Mn1": [2.64, -2.64], "Mn2": [3.34, -3.34], "O1": [0.04, -0.04], "O2": [0.11, -0.11], "O3": [0.07, -0.07]}, "list_of_orders": [{"order": "the ground state's order (spins opposed in none of the Co–Mn1 pairs at 2.83 Å, all of the Mn1–Mn2 pairs at 2.88 Å, none of the Co–Mn2 pairs at 5.02 Å and none of the Co–Co pairs at 5.14 Å)", "energy_meV_per_magnetic_atom": -7.8}, {"order": "spins opposed in none of the Co–Mn1 pairs at 2.83 Å, all of the Mn1–Mn2 pairs at 2.88 Å, all of the Co–Mn2 pairs at 5.02 Å and all of the Co–Co pairs at 5.14 Å", "energy_meV_per_magnetic_atom": -7.2}, {"order": "spins opposed in all of the Co–Mn1 pairs at 2.83 Å, all of the Mn1–Mn2 pairs at 2.88 Å, none of the Co–Mn2 pairs at 5.02 Å and all of the Co–Co pairs at 5.14 Å", "energy_meV_per_magnetic_atom": -0.9}, {"order": "parallel spins", "energy_meV_per_magnetic_atom": 0}, {"order": "Co opposed to Mn (spins opposed in all of the Co–Mn1 pairs at 2.83 Å, none of the Mn1–Mn2 pairs at 2.88 Å, all of the Co–Mn2 pairs at 5.02 Å and none of the Co–Co pairs at 5.14 Å)", "energy_meV_per_magnetic_atom": 3.0}]}, "ground_state": {"method": "r²SCAN+U", "program": "dft", "energy_above_hull_meV_per_atom": 26}, "notes_on_the_results": {"notes": ["By their coarse meshes of k-points, the list's energies can be several meV off.", "Spins are parallel out to 2.84 Å, and opposed in all of the Mn1–Mn2 pairs at 2.87 Å and in all of the Co–Mn2 pairs at 2.93 Å. The spins form (010) layers 1.5 Å apart, three up and three down.", "This is the lowest state found from 24 collinear starts. The list's distances and energies, per Co or Mn atom, are from rougher runs with fewer k-points, on the structure relaxed from parallel spins. With the two compared states relaxed and with the full k-points, this state lies 8.4 meV per Co or Mn atom below parallel spins. The list leaves out further states, from −0.1 up.", "The electrons with a U may settle in several states, and this is the lowest that a search found in this cell."]}}